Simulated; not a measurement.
{"formula": "LaMg4Ir2", "space_group": "P4_2/mnm", "property": "orbital make-up of the electronic states", "method": {"name": "r²SCAN, with Löwdin's projections of the states", "program": "our DFT code", "known_error": "In our tests on 61 crystals, our DFT code and VASP agreed within 0.05 eV on a centre and 1 point on a share nine times in ten, but another choice of orbitals often changes a share by 10 to 60% of itself, and typically moves a centre by 0.1 eV, or by 0.3 for an early metal's d and 0.7 for a metal's p."}, "notes": ["Our DFT code projects the states on free atoms' orbitals, made orthogonal by Löwdin's method, and our own script averages over energy, so counts and shares are approximate.", "A shell's centre is the mean energy of the middle 80% of its filled states, over all its element's atoms, and its marks are the means around their 10% and 90% points. Its count includes its share of the bonds, so a formally empty shell has one too.", "Energies are from the Fermi level, and states are counted down to −12 eV, or −17 for La 5d. A shell may have gaps between its marks, so its centre is a mean and needn't be a level. Weight in a distant band can pull a mark far out, and the centre too.", "Densities of states are of both spins, and are converged to about 5%, except beside narrow peaks and in dips. Those at the Fermi level are averaged over about 0.1 eV, so beside a steep edge they take in its tail.", "The d shell of La is wide enough to take in part of the neighbours' states, so its weight in the filled states and at the Fermi level can be too high.", "The f shell of La is empty in the free atom, so its count is mixed in from other states, and its weight in the filled states and at the Fermi level depends much on the projection.", "These states are calculated without spin–orbit coupling, which would split Ir 5d."], "caution": "Some of these results are doubtful; see the notes after them.", "values": {"filled_shells": {"La 5d": {"electrons_per_atom": 2.4, "centre_eV": -2.49, "lower_mark_eV": -4.4, "upper_mark_eV": -0.5}, "La 4f": {"electrons_per_atom": 0.2, "centre_eV": -1.65, "lower_mark_eV": -2.8, "upper_mark_eV": -0.3}, "Ir 5d": {"electrons_per_atom": 8.6, "centre_eV": -2.14, "lower_mark_eV": -3.2, "upper_mark_eV": -1.3}}, "states_at_the_fermi_level_per_eV_per_atom": 0.33, "mean_states_per_eV_per_atom_in_ranges_from_the_fermi_level": {"−1.5 to 0 eV": 0.46, "−0.3 to 0 eV": 0.38, "0 to 0.3 eV": 0.35, "0 to 1.5 eV": 0.46}, "shares_at_the_fermi_level_percent": {"Ir 5d": 21, "La 5d": 19, "La 4f": 3, "the rest": 57}, "states_at_the_fermi_level_per_eV_per_atom_of_its_element": {"La 5d": 0.44, "La 4f": 0.063, "Ir 5d": 0.24}}, "structure": {"cell": {"a": 8.391, "c": 4.048}, "sites": [["La", "2a", 0, 0, 0], ["Mg", "8i", 0.1626, 0.5995, 0], ["Ir", "4f", 0.3102, 0.3102, 0]], "relaxed_in": "r²SCAN", "starting_structure": "a calculated one from the Alexandria database"}, "ground_state": {"method": "r²SCAN", "program": "our DFT code", "energy_above_hull_meV_per_atom": 43, "magnetic_order": "none"}, "notes_on_the_results": {"notes": ["Within 1.5 eV of the Fermi level the density of states, per eV and atom and averaged over about 0.1 eV, is highest (0.98) at the lower end of that range. Within 1.5 eV of the Fermi level it is lowest (0.30) at −0.95 eV.", "The rest of the states lies in shells that aren't named, such as most elements' outer s, or in no orbital, as between the atoms. At the Fermi level it is so large that the named shells are a poor description. Most metals' empty p shells aren't projected on, so their neighbours' counts and shares take in part of that weight."]}, "run_times": {"this_property": ["Our DFT code, r²SCAN single point with density of states (14 atoms, 225 k-points, 1,024-point k-mesh for the density of states): 22 s on 16 vCPUs (AMD EPYC)."]}}